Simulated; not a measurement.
{"formula": "V4As3", "space_group": "C2/m", "property": "magnetic moments under pressure", "method": {"name": "r²SCAN, from cells of slightly less and more volume with the shape and atoms relaxed, at 0 K", "program": "dft", "known_error": "In our tests of r²SCAN on three strongly magnetic metals, the net moment's fall with pressure was within 12% of the measured one in two of them, but three times too small in YFe₂, and in 29 crystals whose d ln m/d ln V was 1 or more, another meta-GGA found no magnetic order in half, and typically differed by a factor of two in the rest."}, "notes": ["r²SCAN can give V, Cr or Mn moments that are too large, or that the real metal lacks, and may then make it far too soft. In one test, on ten metals in which a third or more of the atoms were of those elements and had at least 1 μB, three bulk moduli were 24 to 43% below the measured ones, and the rest within 18%.", "The remaining notes are on the crystal's structure and ground state.", "r²SCAN can give a metal moments that are too large, or that the real one lacks, and can choose the wrong order.", "r²SCAN's large moments on V made several metals' volumes over 5% too large in our tests."], "values": {"log_moment_slope_with_log_volume": 2.1, "hydrostatic_bulk_modulus_GPa": 103}, "structure": {"cell": {"a": 13.839, "b": 3.375, "c": 9.47, "beta": 100.52}, "sites": [["V", "2a", 0, 0, 0], ["V", "2c", 0, 0, 0.5], ["V", "4i", 0.2217, 0, 0.1614], ["V", "4i", 0.3457, 0, 0.5575], ["V", "4i", 0.4374, 0, 0.2814], ["As", "4i", 0.0686, 0, 0.2652], ["As", "4i", 0.1834, 0, 0.6527], ["As", "4i", 0.3643, 0, 0.0187]], "relaxed_in": "r²SCAN", "starting_structure": "a measured one from the Crystallography Open Database"}, "ground_state": {"method": "r²SCAN", "program": "dft", "energy_above_hull_meV_per_atom": 0, "magnetic_order": "antiferromagnetic"}, "notes_on_the_results": {"notes": ["With 2% less and more volume (steps of 0.02 in ln V), and the shape and atoms relaxed, in the same magnetic order, the pressure changes by +2.17 and −1.96 GPa, which is a bulk modulus of 103 GPa. Each 1% of volume changes a by 0.17%, b by 0.47% and c by 0.38%, and the angles too.", "The integral of the spin density's size, which is 1.05 μB per atom, changes by −4.25% when squeezed and by +4.14% when stretched, so d ln m/d ln V is 2.10."]}, "run_times": {"this_property": ["r²SCAN relaxation in a fixed cell, 7 runs (28 atoms, 216 k-points, spin-polarised): from 1.8 min (2 steps) to 2.7 min (4 steps) on 16 vCPUs (AMD EPYC), summing to 15 min."]}}